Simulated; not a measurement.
{"formula": "YScGa", "space_group": "Pnma", "property": "electric field gradients and quadrupole couplings", "method": {"name": "r²SCAN", "program": "dft", "known_error": "In our tests on 74 crystals, none a known magnet or with a U, 83 quadrupole couplings lay typically 10% from the measured ones, but small ones can be far off, and in four salts with nearly degenerate d orbitals Fe's Mössbauer splittings were mostly 1.6 to 3 times too large."}, "notes": ["The gradients are for atoms at rest. Vzz is the tensor's principal value of largest size. A coupling is the size of eQVzz/h, for the isotope's tabulated quadrupole moment Q (Stone, IAEA, INDC(NDS)-0833, 2021).", "The gradients are those of the magnetic state, whose order, uneven filling of the orbitals or slight distortion can give a site a gradient or an asymmetry that the structure's symmetry forbids. Where it makes a site's atoms differ, the largest is given. An NQR line leaves out the hyperfine field of that order, which would split it.", "The remaining notes are on the crystal's structure and ground state.", "r²SCAN can give a metal moments that are too large, or that the real one lacks, and can choose the wrong order."], "caution": "Some of these results are doubtful; see the notes after them.", "values": {"sites": {"Y": {"Vzz_1e21_V_per_m2": -2.56, "asymmetry": 0.86}, "Sc": {"Vzz_1e21_V_per_m2": -1.4, "asymmetry": 0.52, "isotope": "45Sc", "quadrupole_coupling_size_MHz": 7.47, "highest_NQR_line_MHz": 1.56}, "Ga": {"Vzz_1e21_V_per_m2": -1.86, "asymmetry": 0.24, "Vzz_axis": "at 56° to its shortest bond (to Sc)", "isotope": "69Ga", "quadrupole_coupling_size_MHz": 7.69, "highest_NQR_line_MHz": 3.88}}}, "structure": {"cell": {"a": 7.64, "b": 4.248, "c": 8.865}, "sites": [["Y", "4c", 0.0302, 0.25, 0.1683], ["Sc", "4c", 0.1379, 0.25, 0.5622], ["Ga", "4c", 0.2662, 0.25, 0.8676]], "relaxed_in": "r²SCAN", "starting_structure": "a guess, made by putting other elements into another crystal's structure, and relaxing or resizing it with learned potentials"}, "ground_state": {"method": "r²SCAN", "program": "dft", "energy_above_hull_meV_per_atom": 0, "magnetic_order": "ferromagnetic"}, "notes_on_the_results": {"notes": ["By Löwdin's projections, Ga's p orbital along the axis of Vzz holds 1.02 electrons, and the two across it 0.98 each on average. These counts move charge from anions to cations, so they compare only between sites with like neighbours, and to about 0.03 electron. In our tests an imbalance of under 0.2 electron followed the gradient poorly.", "At Y and Sc, a coarser mesh of k-points may change the gradient by up to a quarter, or by 0.04 × 10²¹ V/m² where it is small.", "Where the asymmetry is near 1, Vzz's sign and axis say little.", "The remaining notes are on the crystal's structure and ground state.", "Learned potentials relaxed some other structures of this formula and put them higher, and DFT didn't calculate them, so one may still be lower."]}, "run_times": {"this_property": ["r²SCAN single point with electric field gradients, 2 runs (12 atoms, spin-polarised): 52 s (320 k-points) and 1.9 min (660 k-points) on 16 vCPUs (Intel Xeon).", "r²SCAN single point (12 atoms, 320 k-points, spin-polarised): 67 s on 16 vCPUs (Intel Xeon).", "Together these used 62 vCPU-minutes."]}}